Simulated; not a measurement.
{"formula": "RbFeCr2O8", "space_group": "Pnma", "property": "infrared spectrum", "method": {"name": "r²SCAN+U (U = 2.5 eV on Fe and 1 eV on Cr), from the harmonic vibrations at Γ and the Born charges, with those charges from Berry phases, and with the electronic permittivity in HSE06", "program": "dft", "known_error": "In our tests of r²SCAN on 200 measured infrared and Raman lines of 41 crystals, half of the frequencies were within 1.6% and nine in ten within 7%, soft ones worst, but no intensity was compared with a measurement; none of those tests was on a magnet."}, "notes": ["In our tests HSE06's electronic permittivity was 5% below the measured one in MnO, and 7 to 25% below PBEsol+U's in four oxides.", "By symmetry, the optical modes are 22Ag + 14B1g + 22B2g + 14B3g, seen in Raman spectra alone; 21B1u + 13B2u + 21B3u, seen in infrared spectra alone; and 14Au, seen in neither.", "Only a few kinds of bond are examined in naming a mode's motion, so it may also stretch others.", "The lines are at their harmonic, transverse frequencies. Stability away from Γ wasn't calculated. Intensities are areas, averaged over directions and for a mole of the formula as it's written. A relative one has the largest as 100, and is null where symmetry forbids the line. Brackets give the direction of the field that is absorbed. Only the main shares of the kinetic energy are given.", "The remaining notes are on the crystal's structure and ground state.", "In our tests on oxides, the gap in r²SCAN with a U missed measured ones by 0.5 eV on average, and was about as often too wide as too narrow.", "r²SCAN+U can choose the wrong magnetic order, or give one to a crystal that really has none."], "structure": {"cell": {"a": 14.593, "b": 5.467, "c": 8.803}, "sites": [["Rb", "4c", 0.1221, 0.25, 0.0487], ["Fe", "4c", 0.1576, 0.25, 0.506], ["Cr", "4c", 0.3373, 0.25, 0.2545], ["Cr", "4c", 0.4359, 0.25, 0.8155], ["O", "4c", 0.0298, 0.25, 0.5822], ["O", "4c", 0.2862, 0.25, 0.4239], ["O", "4c", 0.4448, 0.25, 0.28], ["O", "4c", 0.4594, 0.25, 0.6379], ["O", "8d", 0.1259, 0.5029, 0.3536], ["O", "8d", 0.1941, 0.5041, 0.6576]], "relaxed_in": "r²SCAN+U (U = 2.5 eV on Fe and 1 eV on Cr)", "starting_structure": "a calculated one from the Materials Project"}, "values": {"infrared_active_lines": 55, "strongest_line_cm-1": 849, "its_intensity_km_per_mol": 3027, "total_intensity_km_per_mol": 11167, "highest_polar_longitudinal_frequency_cm-1": 1064, "lines": [{"frequency_cm-1": 37, "symmetry": "Au", "relative_intensity": null, "raman_active": false, "kinetic_energy": "O 52%, Cr 23%"}, {"frequency_cm-1": 41, "symmetry": "B3g", "relative_intensity": null, "raman_active": true, "kinetic_energy": "O 88%", "motion": "turns CrO₄ groups"}, {"frequency_cm-1": 43, "symmetry": "B1g", "relative_intensity": null, "raman_active": true, "kinetic_energy": "O 77%, Cr 16%"}, {"frequency_cm-1": 51, "symmetry": "B2u (∥ b)", "relative_intensity": 0, "raman_active": false, "kinetic_energy": "O 88%", "motion": "turns CrO₄ groups"}, {"frequency_cm-1": 53, "symmetry": "Au", "relative_intensity": null, "raman_active": false, "kinetic_energy": "Rb 47%, O 45%"}, {"frequency_cm-1": 55, "symmetry": "B3g", "relative_intensity": null, "raman_active": true, "kinetic_energy": "Rb 67%, O 15%"}, {"frequency_cm-1": 58, "symmetry": "B3u (∥ a)", "relative_intensity": 0, "raman_active": false, "kinetic_energy": "Rb 66%, O 15%"}, {"frequency_cm-1": 58, "symmetry": "Ag", "relative_intensity": null, "raman_active": true, "kinetic_energy": "O 35%, Cr 28%, Rb 24%", "motion": "shifts CrO₄ groups"}, {"frequency_cm-1": 61, "symmetry": "B1g", "relative_intensity": null, "raman_active": true, "kinetic_energy": "Rb 85%"}, {"frequency_cm-1": 61, "symmetry": "Ag", "relative_intensity": null, "raman_active": true, "kinetic_energy": "Rb 62%, O 26%"}, {"frequency_cm-1": 65, "symmetry": "B2g", "relative_intensity": null, "raman_active": true, "kinetic_energy": "Rb 91%"}, {"frequency_cm-1": 65, "symmetry": "B1u (∥ c)", "relative_intensity": 0, "raman_active": false, "kinetic_energy": "Rb 67%, O 20%"}, {"frequency_cm-1": 70, "symmetry": "B2u (∥ b)", "relative_intensity": 0, "raman_active": false, "kinetic_energy": "Rb 71%, O 18%"}, {"frequency_cm-1": 74, "symmetry": "Ag", "relative_intensity": null, "raman_active": true, "kinetic_energy": "Rb 53%, O 31%"}, {"frequency_cm-1": 76, "symmetry": "B3g", "relative_intensity": null, "raman_active": true, "kinetic_energy": "O 49%, Cr 24%, Rb 20%", "motion": "shifts CrO₄ groups"}, {"frequency_cm-1": 77, "symmetry": "Au", "relative_intensity": null, "raman_active": false, "kinetic_energy": "O 39%, Rb 39%"}, {"frequency_cm-1": 79, "symmetry": "B1u (∥ c)", "relative_intensity": 0, "raman_active": false, "kinetic_energy": "Rb 48%, O 24%"}, {"frequency_cm-1": 80, "symmetry": "B3u (∥ a)", "relative_intensity": 0, "raman_active": false, "kinetic_energy": "Rb 74%"}, {"frequency_cm-1": 82, "symmetry": "B2g", "relative_intensity": null, "raman_active": true, "kinetic_energy": "Rb 66%, O 21%"}, {"frequency_cm-1": 86, "symmetry": "B1u (∥ c)", "relative_intensity": 0, "raman_active": false, "kinetic_energy": "Rb 46%, O 32%"}, {"frequency_cm-1": 87, "symmetry": "B2g", "relative_intensity": null, "raman_active": true, "kinetic_energy": "O 52%, Rb 30%"}, {"frequency_cm-1": 89, "symmetry": "B1g", "relative_intensity": null, "raman_active": true, "kinetic_energy": "O 64%"}, {"frequency_cm-1": 94, "symmetry": "Ag", "relative_intensity": null, "raman_active": true, "kinetic_energy": "Rb 54%, O 37%"}, {"frequency_cm-1": 95, "symmetry": "B3g", "relative_intensity": null, "raman_active": true, "kinetic_energy": "O 72%", "motion": "turns CrO₄ groups"}, {"frequency_cm-1": 96, "symmetry": "B3u (∥ a)", "relative_intensity": 0, "raman_active": false, "kinetic_energy": "O 44%, Rb 29%, Cr 23%"}, {"frequency_cm-1": 97, "symmetry": "B2u (∥ b)", "relative_intensity": 0, "raman_active": false, "kinetic_energy": "O 82%", "motion": "turns CrO₄ groups"}, {"frequency_cm-1": 106, "symmetry": "Au", "relative_intensity": null, "raman_active": false, "kinetic_energy": "O 93%", "motion": "turns CrO₄ groups"}, {"frequency_cm-1": 107, "symmetry": "B1u (∥ c)", "relative_intensity": 0, "raman_active": false, "kinetic_energy": "O 54%, Cr 32%", "motion": "shifts CrO₄ groups"}, {"frequency_cm-1": 109, "symmetry": "B1g", "relative_intensity": null, "raman_active": true, "kinetic_energy": "O 89%", "motion": "turns CrO₄ groups"}, {"frequency_cm-1": 115, "symmetry": "B2g", "relative_intensity": null, "raman_active": true, "kinetic_energy": "O 47%, Cr 34%", "motion": "shifts CrO₄ groups"}, {"frequency_cm-1": 121, "symmetry": "B3u (∥ a)", "relative_intensity": 1, "raman_active": false, "kinetic_energy": "O 60%, Cr 31%", "motion": "shifts CrO₄ groups"}, {"frequency_cm-1": 123, "symmetry": "B1g", "relative_intensity": null, "raman_active": true, "kinetic_energy": "O 73%, Cr 24%"}, {"frequency_cm-1": 123, "symmetry": "B2g", "relative_intensity": null, "raman_active": true, "kinetic_energy": "O 52%, Cr 28%"}, {"frequency_cm-1": 127, "symmetry": "Ag", "relative_intensity": null, "raman_active": true, "kinetic_energy": "O 57%, Cr 25%"}, {"frequency_cm-1": 130, "symmetry": "B3g", "relative_intensity": null, "raman_active": true, "kinetic_energy": "O 79%, Cr 18%", "motion": "turns CrO₄ groups"}, {"frequency_cm-1": 150, "symmetry": "B1u (∥ c)", "relative_intensity": 0, "raman_active": false, "kinetic_energy": "O 69%, Cr 21%"}, {"frequency_cm-1": 151, "symmetry": "B2u (∥ b)", "relative_intensity": 0, "raman_active": false, "kinetic_energy": "O 93%", "motion": "turns CrO₄ groups"}, {"frequency_cm-1": 152, "symmetry": "B3g", "relative_intensity": null, "raman_active": true, "kinetic_energy": "O 89%", "motion": "turns CrO₄ groups"}, {"frequency_cm-1": 153, "symmetry": "Au", "relative_intensity": null, "raman_active": false, "kinetic_energy": "O 83%, Cr 16%", "motion": "turns CrO₄ groups"}, {"frequency_cm-1": 153, "symmetry": "Ag", "relative_intensity": null, "raman_active": true, "kinetic_energy": "O 57%, Cr 37%", "motion": "shifts CrO₄ groups"}, {"frequency_cm-1": 160, "symmetry": "B3u (∥ a)", "relative_intensity": 0, "raman_active": false, "kinetic_energy": "O 81%", "motion": "turns CrO₄ groups"}, {"frequency_cm-1": 163, "symmetry": "B2g", "relative_intensity": null, "raman_active": true, "kinetic_energy": "O 64%, Cr 23%"}, {"frequency_cm-1": 163, "symmetry": "Ag", "relative_intensity": null, "raman_active": true, "kinetic_energy": "O 43%, Cr 34%, Fe 22%", "motion": "shifts CrO₄ groups"}, {"frequency_cm-1": 168, "symmetry": "B1g", "relative_intensity": null, "raman_active": true, "kinetic_energy": "O 83%", "motion": "turns CrO₄ groups"}, {"frequency_cm-1": 171, "symmetry": "B2g", "relative_intensity": null, "raman_active": true, "kinetic_energy": "O 64%, Cr 28%", "motion": "shifts CrO₄ groups"}, {"frequency_cm-1": 183, "symmetry": "B1u (∥ c)", "relative_intensity": 0, "raman_active": false, "kinetic_energy": "O 62%, Cr 32%", "motion": "shifts CrO₄ groups"}, {"frequency_cm-1": 186, "symmetry": "B2u (∥ b)", "relative_intensity": 2, "raman_active": false, "kinetic_energy": "O 88%", "motion": "turns CrO₄ groups"}, {"frequency_cm-1": 191, "symmetry": "Au", "relative_intensity": null, "raman_active": false, "kinetic_energy": "O 63%, Fe 34%", "motion": "turns CrO₄ groups"}, {"frequency_cm-1": 193, "symmetry": "B2u (∥ b)", "relative_intensity": 10, "raman_active": false, "kinetic_energy": "O 62%, Fe 31%"}, {"frequency_cm-1": 193, "symmetry": "B3u (∥ a)", "relative_intensity": 0, "raman_active": false, "kinetic_energy": "O 52%, Cr 48%", "motion": "shifts CrO₄ groups"}, {"frequency_cm-1": 199, "symmetry": "B3g", "relative_intensity": null, "raman_active": true, "kinetic_energy": "O 92%", "motion": "turns CrO₄ groups"}, {"frequency_cm-1": 201, "symmetry": "B1g", "relative_intensity": null, "raman_active": true, "kinetic_energy": "O 80%", "motion": "turns CrO₄ groups"}, {"frequency_cm-1": 203, "symmetry": "Au", "relative_intensity": null, "raman_active": false, "kinetic_energy": "O 94%", "motion": "turns CrO₄ groups"}, {"frequency_cm-1": 212, "symmetry": "B3u (∥ a)", "relative_intensity": 4, "raman_active": false, "kinetic_energy": "O 66%, Cr 19%"}, {"frequency_cm-1": 217, "symmetry": "B1u (∥ c)", "relative_intensity": 0, "raman_active": false, "kinetic_energy": "O 70%, Cr 26%"}, {"frequency_cm-1": 226, "symmetry": "B2g", "relative_intensity": null, "raman_active": true, "kinetic_energy": "O 51%, Cr 38%", "motion": "shifts CrO₄ groups"}, {"frequency_cm-1": 228, "symmetry": "B3u (∥ a)", "relative_intensity": 15, "raman_active": false, "kinetic_energy": "Fe 52%, O 36%"}, {"frequency_cm-1": 233, "symmetry": "Ag", "relative_intensity": null, "raman_active": true, "kinetic_energy": "O 56%, Fe 29%"}, {"frequency_cm-1": 237, "symmetry": "Ag", "relative_intensity": null, "raman_active": true, "kinetic_energy": "O 50%, Fe 25%, Cr 24%"}, {"frequency_cm-1": 242, "symmetry": "B3g", "relative_intensity": null, "raman_active": true, "kinetic_energy": "Fe 56%, O 41%"}, {"frequency_cm-1": 243, "symmetry": "B1g", "relative_intensity": null, "raman_active": true, "kinetic_energy": "O 54%, Fe 42%"}, {"frequency_cm-1": 245, "symmetry": "Au", "relative_intensity": null, "raman_active": false, "kinetic_energy": "O 61%, Fe 37%"}, {"frequency_cm-1": 250, "symmetry": "B2u (∥ b)", "relative_intensity": 24, "raman_active": false, "kinetic_energy": "O 62%, Fe 37%"}, {"frequency_cm-1": 270, "symmetry": "B2g", "relative_intensity": null, "raman_active": true, "kinetic_energy": "Fe 51%, O 41%"}, {"frequency_cm-1": 280, "symmetry": "B1u (∥ c)", "relative_intensity": 6, "raman_active": false, "kinetic_energy": "Fe 62%, O 30%"}, {"frequency_cm-1": 285, "symmetry": "B2g", "relative_intensity": null, "raman_active": true, "kinetic_energy": "Fe 52%, O 32%, Cr 16%"}, {"frequency_cm-1": 290, "symmetry": "B1u (∥ c)", "relative_intensity": 9, "raman_active": false, "kinetic_energy": "Fe 55%, O 30%"}, {"frequency_cm-1": 298, "symmetry": "Ag", "relative_intensity": null, "raman_active": true, "kinetic_energy": "Fe 58%, O 33%"}, {"frequency_cm-1": 305, "symmetry": "B3u (∥ a)", "relative_intensity": 3, "raman_active": false, "kinetic_energy": "Fe 58%, O 28%"}, {"frequency_cm-1": 324, "symmetry": "B2u (∥ b)", "relative_intensity": 3, "raman_active": false, "kinetic_energy": "O 90%", "motion": "bends CrO₄ groups"}, {"frequency_cm-1": 326, "symmetry": "Au", "relative_intensity": null, "raman_active": false, "kinetic_energy": "O 93%", "motion": "bends CrO₄ groups"}, {"frequency_cm-1": 337, "symmetry": "B3u (∥ a)", "relative_intensity": 0, "raman_active": false, "kinetic_energy": "O 98%", "motion": "bends CrO₄ groups"}, {"frequency_cm-1": 339, "symmetry": "B1g", "relative_intensity": null, "raman_active": true, "kinetic_energy": "O 95%", "motion": "bends CrO₄ groups"}, {"frequency_cm-1": 343, "symmetry": "B1u (∥ c)", "relative_intensity": 0, "raman_active": false, "kinetic_energy": "O 95%", "motion": "bends CrO₄ groups"}, {"frequency_cm-1": 350, "symmetry": "B3g", "relative_intensity": null, "raman_active": true, "kinetic_energy": "O 94%", "motion": "bends CrO₄ groups"}, {"frequency_cm-1": 355, "symmetry": "Ag", "relative_intensity": null, "raman_active": true, "kinetic_energy": "O 87%", "motion": "bends CrO₄ groups"}, {"frequency_cm-1": 358, "symmetry": "B2g", "relative_intensity": null, "raman_active": true, "kinetic_energy": "O 87%", "motion": "bends CrO₄ groups"}, {"frequency_cm-1": 360, "symmetry": "Ag", "relative_intensity": null, "raman_active": true, "kinetic_energy": "O 97%", "motion": "bends CrO₄ groups"}, {"frequency_cm-1": 362, "symmetry": "B2g", "relative_intensity": null, "raman_active": true, "kinetic_energy": "O 95%", "motion": "bends CrO₄ groups"}, {"frequency_cm-1": 362, "symmetry": "B2u (∥ b)", "relative_intensity": 0, "raman_active": false, "kinetic_energy": "O 99%", "motion": "bends CrO₄ groups"}, {"frequency_cm-1": 364, "symmetry": "B1u (∥ c)", "relative_intensity": 2, "raman_active": false, "kinetic_energy": "O 94%", "motion": "bends CrO₄ groups"}, {"frequency_cm-1": 365, "symmetry": "Au", "relative_intensity": null, "raman_active": false, "kinetic_energy": "O 95%", "motion": "bends CrO₄ groups"}, {"frequency_cm-1": 373, "symmetry": "B3g", "relative_intensity": null, "raman_active": true, "kinetic_energy": "O 96%", "motion": "bends CrO₄ groups"}, {"frequency_cm-1": 375, "symmetry": "B3u (∥ a)", "relative_intensity": 0, "raman_active": false, "kinetic_energy": "O 95%", "motion": "bends CrO₄ groups"}, {"frequency_cm-1": 375, "symmetry": "B1g", "relative_intensity": null, "raman_active": true, "kinetic_energy": "O 79%, Cr 21%", "motion": "bends CrO₄ groups"}, {"frequency_cm-1": 384, "symmetry": "Au", "relative_intensity": null, "raman_active": false, "kinetic_energy": "O 74%, Cr 24%", "motion": "bends CrO₄ groups"}, {"frequency_cm-1": 386, "symmetry": "B2g", "relative_intensity": null, "raman_active": true, "kinetic_energy": "O 86%", "motion": "bends CrO₄ groups"}, {"frequency_cm-1": 387, "symmetry": "Ag", "relative_intensity": null, "raman_active": true, "kinetic_energy": "O 84%, Cr 16%", "motion": "bends CrO₄ groups"}, {"frequency_cm-1": 388, "symmetry": "B3g", "relative_intensity": null, "raman_active": true, "kinetic_energy": "O 78%, Cr 22%", "motion": "bends CrO₄ groups"}, {"frequency_cm-1": 389, "symmetry": "B1g", "relative_intensity": null, "raman_active": true, "kinetic_energy": "O 88%", "motion": "bends CrO₄ groups"}, {"frequency_cm-1": 390, "symmetry": "B3u (∥ a)", "relative_intensity": 0, "raman_active": false, "kinetic_energy": "O 80%, Cr 16%", "motion": "bends CrO₄ groups"}, {"frequency_cm-1": 390, "symmetry": "B1u (∥ c)", "relative_intensity": 0, "raman_active": false, "kinetic_energy": "O 79%", "motion": "bends CrO₄ groups"}, {"frequency_cm-1": 395, "symmetry": "B2u (∥ b)", "relative_intensity": 0, "raman_active": false, "kinetic_energy": "O 76%, Cr 24%", "motion": "bends CrO₄ groups"}, {"frequency_cm-1": 405, "symmetry": "B1u (∥ c)", "relative_intensity": 0, "raman_active": false, "kinetic_energy": "O 81%", "motion": "bends CrO₄ groups"}, {"frequency_cm-1": 407, "symmetry": "B2g", "relative_intensity": null, "raman_active": true, "kinetic_energy": "O 84%", "motion": "bends CrO₄ groups"}, {"frequency_cm-1": 407, "symmetry": "Ag", "relative_intensity": null, "raman_active": true, "kinetic_energy": "O 79%", "motion": "bends CrO₄ groups"}, {"frequency_cm-1": 414, "symmetry": "B3u (∥ a)", "relative_intensity": 0, "raman_active": false, "kinetic_energy": "O 78%, Cr 15%", "motion": "bends CrO₄ groups"}, {"frequency_cm-1": 416, "symmetry": "Ag", "relative_intensity": null, "raman_active": true, "kinetic_energy": "O 85%", "motion": "bends CrO₄ groups"}, {"frequency_cm-1": 425, "symmetry": "B1g", "relative_intensity": null, "raman_active": true, "kinetic_energy": "O 80%, Cr 16%", "motion": "bends CrO₄ groups"}, {"frequency_cm-1": 426, "symmetry": "Au", "relative_intensity": null, "raman_active": false, "kinetic_energy": "O 80%, Cr 16%", "motion": "bends CrO₄ groups"}, {"frequency_cm-1": 428, "symmetry": "B2g", "relative_intensity": null, "raman_active": true, "kinetic_energy": "O 73%, Cr 17%", "motion": "bends CrO₄ groups"}, {"frequency_cm-1": 428, "symmetry": "B2u (∥ b)", "relative_intensity": 3, "raman_active": false, "kinetic_energy": "O 77%, Cr 19%", "motion": "bends CrO₄ groups"}, {"frequency_cm-1": 429, "symmetry": "B3g", "relative_intensity": null, "raman_active": true, "kinetic_energy": "O 77%, Cr 19%", "motion": "bends CrO₄ groups"}, {"frequency_cm-1": 432, "symmetry": "B1u (∥ c)", "relative_intensity": 1, "raman_active": false, "kinetic_energy": "O 81%, Cr 16%", "motion": "bends CrO₄ groups"}, {"frequency_cm-1": 435, "symmetry": "Ag", "relative_intensity": null, "raman_active": true, "kinetic_energy": "O 78%, Cr 18%", "motion": "bends CrO₄ groups"}, {"frequency_cm-1": 442, "symmetry": "B3u (∥ a)", "relative_intensity": 8, "raman_active": false, "kinetic_energy": "O 78%, Cr 18%", "motion": "bends CrO₄ groups"}, {"frequency_cm-1": 448, "symmetry": "B3u (∥ a)", "relative_intensity": 0, "raman_active": false, "kinetic_energy": "O 68%, Cr 28%", "motion": "bends CrO₄ groups"}, {"frequency_cm-1": 452, "symmetry": "B1u (∥ c)", "relative_intensity": 0, "raman_active": false, "kinetic_energy": "O 72%, Cr 25%", "motion": "bends CrO₄ groups"}, {"frequency_cm-1": 463, "symmetry": "B2g", "relative_intensity": null, "raman_active": true, "kinetic_energy": "O 73%, Cr 18%", "motion": "bends CrO₄ groups"}, {"frequency_cm-1": 819, "symmetry": "B1g", "relative_intensity": null, "raman_active": true, "kinetic_energy": "O 65%, Cr 35%", "motion": "stretches Cr–O antisymmetrically"}, {"frequency_cm-1": 823, "symmetry": "B3g", "relative_intensity": null, "raman_active": true, "kinetic_energy": "O 65%, Cr 35%", "motion": "stretches Cr–O antisymmetrically"}, {"frequency_cm-1": 825, "symmetry": "Au", "relative_intensity": null, "raman_active": false, "kinetic_energy": "O 65%, Cr 35%", "motion": "stretches Cr–O antisymmetrically"}, {"frequency_cm-1": 828, "symmetry": "Ag", "relative_intensity": null, "raman_active": true, "kinetic_energy": "O 64%, Cr 35%", "motion": "stretches Cr–O antisymmetrically"}, {"frequency_cm-1": 829, "symmetry": "B2u (∥ b)", "relative_intensity": 18, "raman_active": false, "kinetic_energy": "O 65%, Cr 35%", "motion": "stretches Cr–O antisymmetrically"}, {"frequency_cm-1": 831, "symmetry": "B1u (∥ c)", "relative_intensity": 52, "raman_active": false, "kinetic_energy": "O 64%, Cr 36%", "motion": "stretches Cr–O antisymmetrically"}, {"frequency_cm-1": 849, "symmetry": "B2u (∥ b)", "relative_intensity": 100, "raman_active": false, "kinetic_energy": "O 65%, Cr 34%", "motion": "stretches Cr–O antisymmetrically"}, {"frequency_cm-1": 850, "symmetry": "B3g", "relative_intensity": null, "raman_active": true, "kinetic_energy": "O 65%, Cr 34%", "motion": "stretches Cr–O antisymmetrically"}, {"frequency_cm-1": 851, "symmetry": "Au", "relative_intensity": null, "raman_active": false, "kinetic_energy": "O 65%, Cr 35%", "motion": "stretches Cr–O antisymmetrically"}, {"frequency_cm-1": 852, "symmetry": "B1g", "relative_intensity": null, "raman_active": true, "kinetic_energy": "O 65%, Cr 35%", "motion": "stretches Cr–O antisymmetrically"}, {"frequency_cm-1": 860, "symmetry": "B3u (∥ a)", "relative_intensity": 45, "raman_active": false, "kinetic_energy": "O 72%, Cr 28%", "motion": "stretches Cr–O antisymmetrically"}, {"frequency_cm-1": 869, "symmetry": "Ag", "relative_intensity": null, "raman_active": true, "kinetic_energy": "O 68%, Cr 32%", "motion": "stretches Cr–O antisymmetrically"}, {"frequency_cm-1": 869, "symmetry": "B2g", "relative_intensity": null, "raman_active": true, "kinetic_energy": "O 70%, Cr 30%", "motion": "stretches Cr–O antisymmetrically"}, {"frequency_cm-1": 901, "symmetry": "B2g", "relative_intensity": null, "raman_active": true, "kinetic_energy": "O 87%", "motion": "stretches Cr–O"}, {"frequency_cm-1": 905, "symmetry": "B3u (∥ a)", "relative_intensity": 2, "raman_active": false, "kinetic_energy": "O 88%", "motion": "stretches Cr–O"}, {"frequency_cm-1": 911, "symmetry": "B2g", "relative_intensity": null, "raman_active": true, "kinetic_energy": "O 81%, Cr 19%", "motion": "stretches Cr–O"}, {"frequency_cm-1": 915, "symmetry": "B1u (∥ c)", "relative_intensity": 2, "raman_active": false, "kinetic_energy": "O 89%", "motion": "stretches Cr–O"}, {"frequency_cm-1": 915, "symmetry": "Ag", "relative_intensity": null, "raman_active": true, "kinetic_energy": "O 91%", "motion": "stretches Cr–O"}, {"frequency_cm-1": 928, "symmetry": "B1u (∥ c)", "relative_intensity": 9, "raman_active": false, "kinetic_energy": "O 93%", "motion": "stretches Cr–O"}, {"frequency_cm-1": 933, "symmetry": "B3u (∥ a)", "relative_intensity": 2, "raman_active": false, "kinetic_energy": "O 92%", "motion": "stretches Cr–O"}, {"frequency_cm-1": 952, "symmetry": "Ag", "relative_intensity": null, "raman_active": true, "kinetic_energy": "O 99%", "motion": "stretches Cr–O symmetrically"}, {"frequency_cm-1": 964, "symmetry": "B2g", "relative_intensity": null, "raman_active": true, "kinetic_energy": "O 93%", "motion": "stretches Cr–O"}, {"frequency_cm-1": 976, "symmetry": "B1u (∥ c)", "relative_intensity": 13, "raman_active": false, "kinetic_energy": "O 76%, Cr 24%", "motion": "stretches Cr–O antisymmetrically"}, {"frequency_cm-1": 979, "symmetry": "B3u (∥ a)", "relative_intensity": 0, "raman_active": false, "kinetic_energy": "O 75%, Cr 25%", "motion": "stretches Cr–O antisymmetrically"}, {"frequency_cm-1": 994, "symmetry": "B1u (∥ c)", "relative_intensity": 6, "raman_active": false, "kinetic_energy": "O 76%, Cr 24%", "motion": "stretches Cr–O antisymmetrically"}, {"frequency_cm-1": 1000, "symmetry": "Ag", "relative_intensity": null, "raman_active": true, "kinetic_energy": "O 73%, Cr 26%", "motion": "stretches Cr–O antisymmetrically"}, {"frequency_cm-1": 1004, "symmetry": "B3u (∥ a)", "relative_intensity": 5, "raman_active": false, "kinetic_energy": "O 76%, Cr 24%", "motion": "stretches Cr–O antisymmetrically"}, {"frequency_cm-1": 1014, "symmetry": "B2g", "relative_intensity": null, "raman_active": true, "kinetic_energy": "O 73%, Cr 27%", "motion": "stretches Cr–O antisymmetrically"}, {"frequency_cm-1": 1028, "symmetry": "B3u (∥ a)", "relative_intensity": 17, "raman_active": false, "kinetic_energy": "O 73%, Cr 27%", "motion": "stretches Cr–O antisymmetrically"}, {"frequency_cm-1": 1041, "symmetry": "Ag", "relative_intensity": null, "raman_active": true, "kinetic_energy": "O 71%, Cr 29%", "motion": "stretches Cr–O antisymmetrically"}, {"frequency_cm-1": 1046, "symmetry": "B2g", "relative_intensity": null, "raman_active": true, "kinetic_energy": "O 71%, Cr 29%", "motion": "stretches Cr–O antisymmetrically"}, {"frequency_cm-1": 1059, "symmetry": "B1u (∥ c)", "relative_intensity": 0, "raman_active": false, "kinetic_energy": "O 73%, Cr 27%", "motion": "stretches Cr–O antisymmetrically"}]}, "ground_state": {"method": "r²SCAN+U", "program": "dft", "energy_above_hull_meV_per_atom": 0, "magnetic_order": "antiferromagnetic"}, "notes_on_the_results": {"notes": ["The Born charges, as means over directions and each element's atoms, are 1.36 for Rb, 5.20 for Fe, 3.62 for Cr and −1.73 for O. A line's dipole needn't follow from the mean Born charges, since their principal values run from 2.35 to 4.48 for Cr and from −4.87 to −0.38 for O."]}, "run_times": {"this_property": ["r²SCAN+U finite-difference Γ-point phonons with their ground state (48 atoms, 24 k-points, spin-polarised): 82 min on 16 vCPUs (Intel Xeon).", "r²SCAN+U single point with Berry-phase polarisation, 45 runs (48 atoms, 48 k-points, spin-polarised): 54 s to 3.9 min each on 16 vCPUs, summing to 98 min.", "HSE06 single point (48 atoms, 6 k-points, spin-polarised): 3.3 min on 16 vCPUs (Intel Xeon).", "HSE06 DFPT permittivity and Born charges with their ground state (48 atoms, 6 k-points, further k-points of its own for the field's response, spin-polarised): 28 min on 32 vCPUs (Intel Xeon).", "Together these used 64 vCPU-hours."]}}